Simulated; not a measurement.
{"material": "amorphous SiO₂/largely crystalline HfO₂ with an oxide layer of Te", "family": "dipole layers between amorphous silica and largely crystalline hafnia", "design": {"dopant": "Te", "codopant": null, "share": 50}, "added_cations_1e14_per_cm2": {"Te": 7.26}, "method": "Learned potentials made this structure. NEP89 quenched the two films, and PET-MAD relaxed them, and then, with every mass set to 25 u, melted the middle of the stack at 5000 K, held it at 3200 K for 4.5 ps, cooled it to 1400 K in 9 ps and then to 100 K, and relaxed it. r²SCAN at 500 eV (PAW, Γ point, dipole correction) then relaxed it for up to 12 steps, towards 0.12 eV/Å. Atoms tagged 0 stayed where the potentials put them, and those tagged 2 moved as one body. The undoped stacks' and crystalline oxides' values were calculated beforehand in the DFT code, with the same PAW files. A threshold shift is the vacuum step of a blank, which is the same stack with a layer of HfO₂, less this stack's.", "check_against_measurements": "This method missed its check: for six elements, differences between mean shifts were 0.32 V off, where 0.25 was allowed and predicting no change gives 0.44. That supports a large change's direction, and not its size. The other quantities are unchecked. No measured shift was compared for Te.", "limits": "There is no silicon channel, gate metal or fixed charge, and the layer was put at the interface by hand. The potentials have no explicit long-range electrostatics. PET-MAD's energies favour large dipoles more than r²SCAN's do, so it probably exaggerates differences between layers. The slab's free faces can set its gap. The melt's height is fixed by an assumed volume for each oxide, which the added thickness mostly repeats.", "note": "This is one small glass. Its step scatters from glass to glass by 0.6 to 1.2 V, depending on the layer, so only the mean of many is a prediction. A state's shares are as the DFT code divides it among the atoms, and another division would give other shares.", "zero_of_the_shifts": "The blank only adds HfO₂ to HfO₂, which should shift nothing, yet its vacuum step lies 0.26 ± 0.05 V from that of the stack with no layer, for an unknown cause. So the zero of these shifts is unsure by about that much, and those from the blank were mostly more negative than the measured ones.", "threshold_shift_of_all_cells_V": {"mean": -0.907, "standard_error": 0.072, "cells": 128, "mean_from_the_stack_with_no_layer": -0.642}, "r2SCAN": {"vacuum_step_hafnia_less_silica_eV": -1.447, "slab_gap_eV": 2.987, "highest_filled_state_shares": {"Si": 0.01, "O": 0.91, "Hf": 0.0, "Te": 0.08}, "lowest_empty_state_shares": {"Si": 0.0, "O": 0.44, "Hf": 0.05, "Te": 0.5}, "threshold_shift_V": 0.199, "largest_force_left_eV_per_angstrom": 0.096, "dopants": {"Te": {"effective_coordination_number": 3.42, "oxygen_bond_angstrom": 1.944, "share_of_its_oxygens_on_Si": 0.33, "share_of_its_oxygens_on_Hf": 0.46}}, "Si_O_Si_bridges": 44, "oxygens_on_one_Si": 8, "O_O_bonds": 0}, "structure_from_the_learned_potentials": {"cell_angstrom": [10.5, 10.5, 30.0], "elements": "Si O O O O O O Si O Si O O Si O Si Si O O O O O O O Si O Si Si Si O Si O O Si O Si O O O Si Si O O O O O O Si Si O O O O O O Si Si O O O O O Si Si O O O O Si O Si O Si Hf O O Hf O O Hf Hf Hf O O Hf O O Hf O O O O O O Hf Hf O O Hf O O O O O O O O Hf O O Hf O O Hf Hf O O Hf O O O O O O Hf O Hf O O O Hf O O O Hf Hf Hf Hf O O O O O Hf Hf Te Te Te Te O Te O O O O O O Te O Te O O O O O O O O Te", "tags": "111010101010111010011001010101100011111010010110000111001101001101000001211112221112221121212212111211121112221221221211222121111212212121212222111111111111111111111111", "positions_angstrom": [[8.241, 3.203, 11.861], [10.231, 9.326, 15.924], [1.561, 3.728, 13.847], [4.388, 4.452, 6.105], [2.849, 7.339, 11.473], [7.135, 4.186, 6.038], [1.215, 2.704, 9.728], [8.097, 5.47, 6.414], [7.3, 1.938, 12.094], [2.338, 1.19, 5.849], [6.379, 1.212, 9.826], [5.652, 2.505, 7.482], [5.79, 6.339, 9.06], [7.11, 7.019, 9.663], [0.171, 4.077, 13.079], [0.326, 8.301, 8.474], [9.826, 5.084, 14.04], [5.387, 7.601, 8.083], [7.51, 8.94, 7.016], [6.483, 10.01, 11.911], [3.553, 5.09, 12.506], [2.685, 3.723, 7.817], [7.8, 0.941, 7.607], [1.166, 4.267, 10.162], [9.202, 10.196, 5.461], [6.199, 1.012, 11.408], [0.176, 9.542, 5.792], [3.454, 5.899, 11.103], [9.549, 5.746, 5.713], [3.336, 0.969, 10.979], [9.147, 6.009, 10.587], [5.148, 8.707, 5.821], [6.307, 1.23, 8.254], [0.181, 9.492, 7.406], [2.945, 4.624, 13.926], [7.528, 4.392, 12.677], [9.448, 8.289, 9.336], [4.848, 6.111, 10.343], [9.084, 4.861, 9.435], [5.132, 10.328, 6.077], [9.664, 2.864, 12.664], [1.743, 5.409, 5.877], [5.978, 4.854, 8.319], [2.561, 5.054, 10.066], [0.517, 6.892, 7.684], [3.438, 1.696, 9.521], [2.213, 8.717, 10.936], [0.481, 6.482, 6.11], [0.49, 7.967, 5.324], [2.345, 2.781, 5.392], [3.814, 0.568, 5.532], [3.348, 9.854, 10.776], [1.561, 8.483, 9.479], [0.66, 4.629, 11.65], [2.765, 4.144, 6.247], [6.256, 7.944, 6.752], [8.467, 3.586, 10.27], [9.954, 3.968, 20.654], [8.501, 5.274, 7.989], [4.678, 1.396, 11.79], [6.557, 0.323, 5.414], [7.849, 10.387, 6.345], [7.486, 9.108, 12.774], [1.157, 9.131, 12.1], [1.267, 0.123, 5.22], [0.129, 4.726, 9.041], [5.297, 0.058, 7.703], [2.272, 2.344, 8.563], [1.971, 1.234, 7.433], [5.749, 4.013, 6.928], [7.004, 6.656, 6.133], [8.496, 7.452, 10.322], [9.969, 2.265, 24.345], [1.885, 7.556, 21.089], [6.989, 4.047, 21.195], [0.361, 5.698, 20.673], [9.891, 9.433, 18.753], [3.572, 4.014, 24.772], [2.129, 7.513, 23.25], [4.72, 5.762, 24.338], [3.013, 4.22, 19.111], [1.952, 9.332, 19.209], [4.517, 9.255, 18.953], [9.968, 5.765, 24.354], [5.969, 5.763, 22.753], [6.011, 0.512, 24.719], [0.512, 2.267, 20.565], [1.585, 4.211, 17.424], [8.82, 7.516, 24.78], [8.264, 8.13, 11.754], [8.823, 0.521, 24.78], [1.845, 0.501, 21.146], [8.821, 4.013, 24.775], [4.718, 9.26, 24.344], [0.462, 9.265, 20.663], [0.719, 9.258, 22.768], [2.48, 7.42, 17.149], [8.374, 0.584, 19.403], [2.268, 2.279, 19.281], [0.762, 4.016, 24.718], [6.999, 5.676, 19.062], [8.591, 0.546, 17.195], [10.108, 1.694, 18.834], [3.247, 9.261, 22.956], [1.746, 6.034, 19.066], [9.822, 0.483, 20.935], [3.189, 7.628, 19.433], [8.499, 2.266, 22.956], [0.763, 0.515, 24.718], [7.385, 7.515, 23.246], [7.152, 0.502, 21.163], [3.571, 7.513, 24.771], [9.97, 9.264, 24.355], [5.729, 5.663, 20.627], [8.498, 9.267, 22.969], [3.243, 5.763, 22.955], [3.144, 0.447, 19.565], [0.726, 2.264, 22.763], [9.091, 7.212, 15.108], [4.061, 9.552, 16.055], [0.717, 5.768, 22.766], [3.25, 2.262, 22.961], [6.012, 4.02, 24.718], [5.994, 2.339, 20.667], [3.572, 0.511, 24.774], [5.833, 9.262, 20.652], [1.969, 4.249, 20.96], [6.942, 1.914, 19.016], [4.604, 7.55, 20.872], [7.386, 0.516, 23.252], [7.102, 7.404, 21.004], [8.497, 5.766, 22.965], [6.011, 7.509, 24.714], [8.218, 7.373, 19.207], [7.382, 4.016, 23.246], [6.181, 5.82, 17.152], [4.718, 2.263, 24.351], [7.326, 9.268, 19.269], [5.972, 2.269, 22.768], [9.793, 7.542, 20.629], [0.762, 7.515, 24.728], [5.972, 9.259, 22.761], [2.134, 4.013, 23.246], [2.135, 0.512, 23.247], [5.376, 10.46, 17.02], [10.433, 0.186, 17.317], [3.334, 7.651, 15.45], [0.761, 5.898, 17.265], [4.457, 3.869, 17.35], [8.317, 8.901, 15.441], [4.619, 3.81, 20.295], [6.752, 8.328, 13.991], [9.81, 6.003, 18.578], [2.559, 5.86, 14.905], [4.368, 5.953, 18.899], [5.36, 1.503, 15.726], [8.0, 5.825, 14.005], [4.682, 0.612, 20.767], [0.371, 0.398, 12.444], [4.125, 1.126, 17.872], [9.84, 0.468, 10.984], [4.124, 3.704, 14.582], [8.671, 9.836, 13.691], [7.271, 5.057, 15.629], [7.35, 7.383, 17.317], [4.905, 6.829, 16.016], [2.05, 1.344, 11.895], [3.798, 2.59, 16.129]]}, "structure_after_r2SCAN": {"cell_angstrom": [10.5, 10.5, 30.0], "elements": "Si O O O O O O Si O Si O O Si O Si Si O O O O O O O Si O Si Si Si O Si O O Si O Si O O O Si Si O O O O O O Si Si O O O O O O Si Si O O O O O Si Si O O O O Si O Si O Si Hf O O Hf O O Hf Hf Hf O O Hf O O Hf O O O O O O Hf Hf O O Hf O O O O O O O O Hf O O Hf O O Hf Hf O O Hf O O O O O O Hf O Hf O O O Hf O O O Hf Hf Hf Hf O O O O O Hf Hf Te Te Te Te O Te O O O O O O Te O Te O O O O O O O O Te", "tags": "111010101010111010011001010101100011111010010110000111001101001101000001211112221112221121212212111211121112221221221211222121111212212121212222111111111111111111111111", "positions_angstrom": [[8.357, 3.235, 11.894], [10.478, 9.489, 15.781], [1.697, 3.86, 13.862], [4.388, 4.452, 6.105], [2.916, 7.389, 11.429], [7.135, 4.186, 6.038], [1.255, 2.736, 9.751], [8.097, 5.47, 6.414], [7.396, 1.978, 12.112], [2.338, 1.19, 5.849], [6.435, 1.293, 9.818], [5.652, 2.505, 7.482], [5.824, 6.344, 9.043], [7.151, 7.027, 9.622], [0.303, 4.151, 13.068], [0.326, 8.301, 8.474], [9.973, 5.18, 14.009], [5.387, 7.601, 8.083], [7.51, 8.94, 7.016], [6.599, 10.058, 11.834], [3.637, 5.129, 12.43], [2.685, 3.723, 7.817], [7.8, 0.941, 7.607], [1.225, 4.314, 10.127], [9.202, 10.196, 5.461], [6.292, 1.074, 11.396], [0.176, 9.542, 5.792], [3.504, 5.948, 11.047], [9.549, 5.746, 5.713], [3.418, 1.003, 10.96], [9.19, 6.021, 10.565], [5.148, 8.707, 5.821], [6.307, 1.23, 8.254], [0.181, 9.492, 7.406], [3.086, 4.75, 13.886], [7.67, 4.431, 12.72], [9.455, 8.315, 9.328], [4.924, 6.129, 10.347], [9.126, 4.863, 9.422], [5.132, 10.328, 6.077], [9.798, 2.919, 12.688], [1.743, 5.409, 5.877], [5.978, 4.854, 8.319], [2.604, 5.128, 9.997], [0.517, 6.892, 7.684], [3.474, 1.729, 9.503], [2.261, 8.761, 10.901], [0.481, 6.482, 6.11], [0.49, 7.967, 5.324], [2.345, 2.781, 5.392], [3.814, 0.568, 5.532], [3.402, 9.892, 10.726], [1.572, 8.504, 9.467], [0.756, 4.693, 11.626], [2.765, 4.144, 6.247], [6.256, 7.944, 6.752], [8.549, 3.596, 10.294], [10.348, 4.23, 20.498], [8.501, 5.274, 7.989], [4.763, 1.415, 11.778], [6.557, 0.323, 5.414], [7.849, 10.387, 6.345], [7.608, 9.188, 12.715], [1.236, 9.183, 12.09], [1.267, 0.123, 5.22], [0.166, 4.738, 9.013], [5.297, 0.058, 7.703], [2.272, 2.344, 8.563], [1.971, 1.234, 7.433], [5.749, 4.013, 6.928], [7.004, 6.656, 6.133], [8.524, 7.454, 10.3], [10.333, 2.551, 24.218], [2.263, 7.825, 20.963], [7.362, 4.324, 21.07], [0.742, 5.967, 20.546], [10.254, 9.622, 18.614], [3.935, 4.3, 24.645], [2.493, 7.798, 23.123], [5.084, 6.048, 24.211], [3.383, 4.479, 18.973], [2.325, 9.587, 19.088], [4.9, 9.512, 18.821], [10.331, 6.05, 24.227], [6.333, 6.049, 22.626], [6.375, 0.798, 24.592], [0.892, 2.526, 20.416], [1.895, 4.458, 17.336], [9.183, 7.801, 24.653], [8.315, 8.13, 11.732], [9.187, 0.807, 24.653], [2.208, 0.771, 21.02], [9.184, 4.299, 24.648], [5.082, 9.546, 24.217], [0.828, 9.528, 20.542], [1.083, 9.544, 22.641], [2.795, 7.662, 16.983], [8.743, 0.882, 19.257], [2.666, 2.54, 19.164], [1.126, 4.302, 24.591], [7.397, 5.981, 18.966], [8.943, 0.78, 17.077], [10.531, 1.905, 18.687], [3.611, 9.547, 22.829], [2.132, 6.305, 18.935], [10.177, 0.738, 20.803], [3.566, 7.89, 19.305], [8.862, 2.551, 22.829], [1.127, 0.8, 24.591], [7.748, 7.8, 23.12], [7.521, 0.788, 21.031], [3.935, 7.798, 24.644], [10.334, 9.55, 24.228], [6.116, 5.93, 20.504], [8.861, 9.552, 22.842], [3.607, 6.049, 22.828], [3.51, 0.703, 19.449], [1.09, 2.549, 22.636], [9.303, 7.391, 14.941], [4.353, 9.718, 15.929], [1.081, 6.053, 22.64], [3.614, 2.547, 22.835], [6.376, 4.305, 24.592], [6.366, 2.622, 20.544], [3.936, 0.796, 24.648], [6.213, 9.541, 20.525], [2.353, 4.532, 20.836], [7.344, 2.235, 18.903], [4.979, 7.812, 20.731], [7.749, 0.801, 23.125], [7.484, 7.711, 20.886], [8.86, 6.052, 22.838], [6.375, 7.795, 24.587], [8.607, 7.686, 19.1], [7.746, 4.302, 23.12], [6.509, 6.098, 17.096], [5.082, 2.548, 24.224], [7.694, 9.564, 19.139], [6.336, 2.555, 22.641], [10.162, 7.813, 20.545], [1.125, 7.801, 24.601], [6.336, 9.544, 22.634], [2.497, 4.298, 23.119], [2.498, 0.797, 23.12], [5.677, 10.649, 16.831], [10.754, 0.34, 17.147], [3.664, 7.815, 15.292], [1.112, 6.148, 17.142], [4.691, 3.998, 17.256], [8.539, 9.056, 15.329], [5.003, 4.097, 20.16], [6.908, 8.489, 13.997], [10.2, 6.32, 18.48], [2.799, 6.045, 14.824], [4.77, 6.213, 18.73], [5.575, 1.695, 15.571], [8.182, 5.928, 13.945], [5.052, 0.887, 20.632], [0.483, 0.45, 12.435], [4.468, 1.312, 17.729], [9.986, 0.546, 10.962], [4.289, 3.852, 14.524], [8.837, 9.939, 13.551], [7.544, 5.22, 15.608], [7.672, 7.67, 17.193], [5.202, 6.975, 15.88], [2.158, 1.386, 11.906], [4.006, 2.731, 16.048]]}, "run_times": ["melt and quench of 2 cells with the learned potential PET-MAD, 64 runs (168 atoms): 2,813 to 6,024 s each on 4 vCPUs (AMD EPYC, Intel Xeon).", "r²SCAN relaxation, 128 runs (168 atoms): 122 to 810 s each on 16 vCPUs (AMD EPYC, Intel Xeon).", "HSE06 single point, 4 runs (168 atoms): 427 to 714 s each on 16 vCPUs (AMD EPYC, Intel Xeon)."]}